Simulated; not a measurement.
{"formula": "Ti3GeC2", "space_group": "P6_3/mmc", "property": "the elastic constants, and the bulk, shear and Young's moduli", "method": {"name": "small strains, starting from the crystal as relaxed in PBEsol", "program": "our DFT code", "run_in": "PBEsol", "as_run": ["Our DFT code strained the relaxed crystal, in PBEsol."], "in_general": "The cell is strained slightly along each independent direction, its atoms are relaxed, and the elastic constants are read from the stresses, in the ground state's own method and magnetic order. The moduli are Hill's means for a dense polycrystal at 0 K. They say how a perfect crystal gives at first, and nothing of when it yields or breaks. Our DFT code, VASP or ABINIT gives the forces and stresses, and our own scripts fit the constants to them. Outside our DFT code they also relax the atoms, and they correct VASP's stress for its cutoff."}, "notes": ["Our DFT code strained the relaxed crystal, in PBEsol."], "values": {"bulk_modulus_in_GPa": 190, "shear_modulus_in_GPa": 139, "Young's_modulus_in_GPa": 336}, "structure": {"cell": {"a": 3.064, "c": 17.706}, "sites": [["Ti", "2a", 0, 0, 0], ["Ti", "4f", "1/3", "2/3", 0.1326], ["Ge", "2b", 0, 0, 0.25], ["C", "4f", "1/3", "2/3", 0.5716]], "relaxed_in": "PBEsol", "starting_structure": "a calculated one from the Materials Project"}, "notes_on_the_results": {"notes": ["Elastic constants in GPa (atoms relaxed under strains of about 2%, x along a and y in the plane of a and b): C₁₁ = 379, C₁₂ = 99.2, C₁₃ = 102, C₃₃ = 348, C₄₄ = 144.", "A polycrystal, by Hill's mean: bulk modulus 190 GPa, shear modulus 139 GPa, Young's modulus 336 GPa, Poisson's ratio 0.21."]}, "run_times": {"this_calculation": ["Our DFT code, PBEsol relaxation in a fixed cell for the elastic constants, 4 runs (12 atoms, 1,936 k-points): from 15 s (4 steps) to 1.7 min (6 steps) on 16 vCPUs (AMD EPYC), summing to 3.5 min."]}}